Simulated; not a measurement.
{"formula": "ZnGeP2", "space_group": "I-42d", "property": "spin–orbit splittings at the band edges", "method": {"name": "r²SCAN with spin–orbit coupling", "program": "dft", "known_error": "In our tests on 11 semiconductors with no atom heavier than tellurium, r²SCAN's split-off energies were typically 5% under the measured ones (in Carrier and Wei, arXiv:cond-mat/0403409), while its gaps are usually too narrow, and its spin splittings have had only one test against measurement (Sakano et al., arXiv:1205.3005)."}, "notes": ["The bands, and so the gap, were made self-consistent with spin–orbit coupling, with no atom moved.", "Coordinates of k are in the reciprocal axes of the conventional cell.", "The remaining notes are on the crystal's structure and ground state.", "The gap in r²SCAN is typically 20 to 30% too narrow, by our tests."], "caution": "The crystal's structure or ground state is in some doubt; see the notes after the results.", "values": {"r²SCAN_gap_without_the_coupling_eV": 1.43, "r²SCAN_gap_with_the_coupling_eV": 1.42, "valence_top_at": "Γ", "conduction_bottom_at": "near k = (0.14, 0, 1)", "valence_split_off_energy_eV": 0.071, "valence_spin_splitting_meV": 0, "valence_spin_splitting_coefficient_α_eV_Å": "under 0.05", "conduction_spin_splitting_meV": 0}, "measured": ["The measured band gap is about 2 eV, an indirect or pseudo-direct gap, at room and liquid-nitrogen temperatures, by optical absorption, on a single crystal, taken here to be of the form with space group I-42d (Miller, thesis, 1974).", "A measured gap includes the effects of vibrations and of spin–orbit coupling, which usually narrow it, and an optical one is lower again by the exciton's binding. Where the gap is indirect, a value that isn't said to be direct or indirect may be the lowest direct gap.", "Measured: band gap 2.2 eV (chalcopyrite, 298 K).", "Measured: band gap 2.0 eV (single crystal, absorption edge and electroreflectance).", "Measured: band gap 2.2 eV (chalcopyrite, 0 K, direct)."], "structure": {"cell": {"a": 5.447, "c": 10.73}, "sites": [["Zn", "4a", 0, 0, 0], ["Ge", "4b", 0, 0, 0.5], ["P", "8d", 0.2542, 0.25, 0.125]], "relaxed_in": "r²SCAN", "starting_structure": "a measured one from the Crystallography Open Database"}, "ground_state": {"method": "r²SCAN", "program": "dft", "energy_above_hull_meV_per_atom": 0, "magnetic_order": "none"}, "notes_on_the_results": {"notes": ["Without the coupling, the valence edge at Γ has three levels within 81 meV. With it, the second pair of levels there lies 66 meV lower than the first, and the third 124 meV lower. That fits one threefold level which the crystal field has split, with a split-off energy of 71 meV, though the levels' orbitals weren't examined.", "Without the coupling, the conduction edge isn't a threefold level that lies clear of the other bands, so it gets no split-off energy.", "Spins at the valence edge: the band's two branches lie within 1 meV of each other. Near Γ they have no splitting that is linear in k, or one with a coefficient under 0.05 eV Å.", "Spins at the conduction edge: the band's two branches lie within 1 meV of each other. The edge lies 0.156 Å⁻¹ from the zone-boundary point k = (0, 0, 1), where time reversal makes them meet, and 61 meV lower than the band there. That is more than the splitting, so the edge has been moved by something else, and no Rashba coefficient describes it.", "The remaining notes are on the crystal's structure and ground state.", "Learned potentials relaxed some other structures of this formula and put them higher, and DFT didn't calculate them, so one may still be lower."]}, "run_times": {"this_property": ["r²SCAN+SOC single point with band energies (8 atoms, 75 k-points, with a search for the band edges): 1.9 min on 16 vCPUs (Intel Xeon)."]}}